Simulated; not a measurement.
{"formula": "FePt3", "space_group": "Pm-3m", "property": "relaxed structure and ground state", "method": {"name": "revPBE", "program": "dft", "in_general": "The crystal is relaxed with density functional theory in a plane-wave PAW code, using revPBE, a GGA functional, with spin. DFT starts from a learned potential's guess (PET-MAD or PET-OMat) where that lies near the starting structure, and from the starting structure too where the guess goes far. A few collinear magnetic orders are tried wherever a moment survives, and the relaxation keeps the starting symmetry unless such an order lowers it. All this is at 0 K, for perfectly ordered crystals, without zero-point energy, spin–orbit coupling, a Hubbard U or long-range dispersion forces."}, "values": {"volume_Å3_per_atom": 15.11, "density_g_per_cm3": 17.62, "formation_energy_eV_per_atom": -0.231, "band_gap_eV": 0.0, "magnetic_order": "antiferromagnetic", "net_spin_moment_μB_per_formula_unit": 0.0, "largest_atomic_spin_moment_μB": 3.36}, "structure": {"cell": {"a": 3.924}, "sites": [["Fe", "1a", 0, 0, 0], ["Pt", "3c", 0, 0.5, 0.5]], "relaxed_in": "revPBE", "starting_structure": "a measured one from the Crystallography Open Database", "before_relaxation": {"space_group": "Pm-3m", "cell": {"a": 3.864}, "sites": [["Fe", "1a", 0, 0, 0], ["Pt", "3c", 0, 0.5, 0.5]]}}, "measured": ["Measured at an unlisted temperature: a = 3.864 Å (The Canadian Mineralogist 13, 117, 1975; COD 9013737). The relaxed volume is 4.7% larger."], "notes_on_the_results": {"notes": ["Relaxed FePt₃: space group Pm-3m, 4 atoms in the primitive cell, 15.11 Å³ per atom, 17.62 g/cm³", "Neighbours: Fe has 12 Pt at 2.77 Å [cuboctahedron]. Pt has 4 Fe at 2.77 Å and 8 Pt at 2.77 Å [cuboctahedron]. The shortest Fe–Fe distance is 3.92 Å.", "Formation energy: −0.231 eV per atom, from ferromagnetic bcc Fe (space group Im-3m) and fcc Pt (space group Fm-3m).", "Magnetism: antiferromagnetic, with no net moment. Spins are opposed in 2/3 of the Fe–Fe pairs at 3.92 Å and in 2/3 at 5.55 Å. The spins form alternating (110) layers, 2.8 Å apart. The moments within atomic spheres, whose radii are about 0.4 of each atom's shortest bond and so grow with it, are Fe ±3.36 μB.", "This is the lowest state found from six collinear starts. On the structure relaxed from parallel spins, rougher runs with fewer k-points give the states these energies in meV per Fe, by the share of Fe–Fe pairs that are opposed: this order (2/3 at 3.93 Å), −61; 1/3 at 3.93 Å, −49; parallel, 0; all at 3.93 Å, +1.7. With each relaxed and with the full k-points, this state lies 65 meV per Fe below parallel spins. The list leaves out the state without moments, which lies at +1284.", "This order strains the crystal by up to 0.3%, which is averaged out in the structure above.", "Band gap (revPBE): none, so it is a metal. The density of states at the Fermi level, averaged over about 0.1 eV, is 0.91 per eV per atom."]}, "run_times": {"this_calculation": ["revPBE single point, 10 runs: from 4 s (4 atoms, 256 k-points, spin-polarised) to 16 s (8 atoms, 784 k-points, spin-polarised) on 4 vCPUs, summing to 75 s.", "revPBE relaxation, 3 runs (spin-polarised): from 10 s (8 atoms, 300 k-points, 4 steps) to 17 s (4 atoms, 3,456 k-points, 5 steps) on 4 vCPUs, summing to 40 s.", "revPBE single point (4 atoms, 500 k-points, spin-polarised, light settings): 3 s on 4 vCPUs (AMD EPYC).", "revPBE single point with band energies (8 atoms, 784 k-points, bands at 194 k-points, spin-polarised): 18 s on 16 vCPUs (AMD EPYC).", "Together these used 13 vCPU-minutes."]}}